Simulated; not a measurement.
{"formula": "NbVO4", "space_group": "C2", "property": "Bader charges", "method": {"name": "r²SCAN+U (U = 1 eV on V), with Bader's analysis of the density", "program": "our DFT code", "known_error": "In our tests on over 100 crystals, our DFT code's and VASP's mean charges of an element differed by 0.01 e in the median, and by about 0.3 e at most, in perchlorates, where our DFT code's match a calculation with all the electrons."}, "notes": ["A Bader charge is not an oxidation state: in a salt it's usually smaller, and in an alloy it also counts how the atoms share the space.", "Our own script averages the atoms' charges, and gives any maximum of the density on a bond between two like atoms of a non-metal or metalloid to those atoms.", "The remaining notes are on the crystal's structure and ground state.", "In our tests on oxides, the gap in r²SCAN with a U missed measured ones by 0.5 eV on average, and was about as often too wide as too narrow.", "r²SCAN+U can choose the wrong magnetic order, or give one to a crystal that really has none."], "caution": "The crystal's structure or ground state is in some doubt; see the notes after the results.", "values": {"mean_charges_e": {"Nb": 2.9, "V": 1.98, "O": -1.22}, "mean_basin_volumes_Å3": {"Nb": 9.1, "V": 8.2, "O": 14.0}}, "structure": {"cell": {"a": 5.52, "b": 5.501, "c": 5.537, "beta": 119.15}, "sites": [["Nb", "2a", 0, 0, 0], ["V", "2b", 0, 0.2732, 0.5], ["O", "4c", 0.201, 0.0113, 0.4116], ["O", "4c", 0.2107, 0.2679, 0.9296]], "relaxed_in": "r²SCAN+U (U = 1 eV on V)", "starting_structure": "a calculated one from the Materials Project"}, "ground_state": {"method": "r²SCAN+U", "program": "our DFT code", "energy_above_hull_meV_per_atom": 62, "magnetic_order": "ferromagnetic"}, "notes_on_the_results": {"notes": ["The remaining notes are on the crystal's structure and ground state.", "The crystal lies 62 meV per atom above another structure of this formula, one from OQMD in space group C2/m."]}, "run_times": {"this_property": ["Our DFT code, r²SCAN+U single point with Bader charges (6 atoms, 576 k-points, spin-polarised): 71 s on 4 vCPUs (AMD EPYC)."]}}